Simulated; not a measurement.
{"material": "amorphous Ge₁₃Sb₈Te₇₉", "nominal_atomic_percent": {"Ge": 13.0, "Sb": 8.0, "Te": 79.0}, "how_its_cells_were_made": "A learned potential (a NEP) cooled 6 melts of about 100 atoms (starting temperature 1200 K) at 0.7 K/ps, under 0.3 GPa, and another, PET-MAD, annealed them. VASP, in r²SCAN+rVV10 without spin, then relaxed each glass's atoms and volume at 0 K. The melts were cooled under a load, which was chosen to bring six trial glasses near their measured densities. So fast a quench leaves more disorder than a real glass has, and the composition may really crystallise or unmix.", "cells": 6, "density": {"method": "The volume that VASP's r²SCAN+rVV10 gave after the learned potential's quench.", "known_error": "It was about 4% under the measured density in 32 chalcogenide glasses and films.", "g_per_cm3": 5.6}, "thermal_conductivity": {"method": "Calculated by the harmonic theory of Allen and Feldman, in r²SCAN+rVV10 without spin, by our plane-wave PAW DFT code. That relaxed each cell's atoms again at its volume, to 0.003 eV/Å, and found its force constants by perturbation theory, at 300 eV and Γ. They were interpolated to 4×4×4 wavevectors, with the long-ranged forces of the Born charges. Those forces are left out in cells 1, 2, 3, 5 and 6, where the filled and empty levels at that k-point, which may be a defect's, lie within 0.5 eV, and the levels there are smeared by 0.05 eV. A mode's diffusivity sums its couplings to the others by the heat flux, and we gave that sum's delta function a Gaussian's standard deviation of 0.25 to 0.27 meV, which is four spacings of the lower half of the modes. The modes have Bose–Einstein statistics, and the structure is frozen at every temperature. Anharmonicity, the long free paths of sound waves, any electrons' heat and a film's interfaces are left out.", "known_error": "It usually reads low, and it failed its check on changes. For about 35 chalcogenide glasses and films at room temperature, it gave a median of about 0.75 of the measured value, and 0.6 to 1.15 for eight in ten. Most bulk selenides read about 0.7, as did Ge₂Sb₂Te₅, the best-measured film, while one laboratory's films and two Te-rich glasses mostly read high. It followed the changes among bulk Ge–Ga–Se glasses, but among like tellurides it did worse than assuming none. Other temperatures are unchecked, and many such glasses soften or crystallise below 600 K.", "numerical_tests": "In tests on about ten chalcogenide cells, another k-point moved the value at 300 K by up to 4%, and the recommended 500 eV by about 1% at most. Leaving out the Born charges' forces lowered it by 2 to 6%. VASP's force constants, with our own sum, gave 7% more in one cell. Twice the atoms moved GeSe₂'s by −1 ± 3%.", "cautions": ["Some of these results are doubtful; see the notes after them."], "at_300_k_w_per_m_k": 0.137, "its_standard_error_over_the_cells": 0.003, "by_cell_at_300_k_w_per_m_k": {"1": 0.133, "2": 0.144, "3": 0.126, "4": 0.137, "5": 0.148, "6": 0.133}, "thermal_diffusivity_at_300_k_mm2_per_s": 0.12, "by_temperature_w_per_m_k": {"100 K": 0.13, "150 K": 0.134, "200 K": 0.135, "250 K": 0.136, "300 K": 0.137, "400 K": 0.137, "500 K": 0.137, "600 K": 0.137}, "notes_on_the_results": {"cautions": ["In cells 2, 4 and 5, some interpolated modes away from Γ are imaginary, and are left out."]}}, "minimum_thermal_conductivity": {"method": "Cahill and Pohl's formula, for comparison, with the speeds of sound from Voigt's averages of VASP's r²SCAN+rVV10 elastic constants. For those a learned potential proposed how the ions follow a strain.", "known_error": "It reads high. For about 35 chalcogenides, the value at 300 K was a median 1.3 times the measured one, and 1.1 to 2.1 for eight in ten. Such cells' Young's moduli average about 14% under the measured ones, so the speeds are probably a little low.", "longitudinal_and_transverse_speeds_km_per_s": [2.17, 1.14], "at_300_k_w_per_m_k": 0.23, "at_high_temperature_w_per_m_k": 0.23}, "thermodynamics": {"method": "Our harmonic sums over the same r²SCAN+rVV10 modes of our DFT code, at constant volume.", "known_error": "They weren't checked against measurements. They leave out anharmonicity, expansion, the glass transition and the configurational entropy.", "heat_capacity_j_per_g_k": {"100 K": 0.173, "150 K": 0.19, "200 K": 0.197, "250 K": 0.201, "300 K": 0.203, "400 K": 0.205, "500 K": 0.206, "600 K": 0.207}, "vibrational_entropy_at_300_k_j_per_k_and_mole_of_atoms": 50.1, "zero_point_energy_mev_per_atom": 17.7}, "vibrations": {"method": "Our sums over the same harmonic r²SCAN+rVV10 modes and Allen–Feldman diffusivities of our DFT code, with the cells pooled. A participation ratio is 1 where all atoms share a mode's energy equally.", "known_error": "They weren't checked against measurements. In four cells of various glasses, VASP's wavenumbers agreed within about 5 cm⁻¹ (root mean square). So small a cell describes the lowest band poorly, and overstates a localised mode's participation ratio.", "columns": ["per cent of the modes", "their mean diffusivity in mm²/s", "per cent of the conductivity at 300 K", "their mean participation ratio at Γ", "per cent of the infrared intensity at Γ, by the Born charges of cell 4"], "by_wavenumber_per_cm": {"0 to 20": [4.2, 0.449, 16.0, 0.41, 1.3], "20 to 40": [13.4, 0.25, 28.4, 0.48, 5.5], "40 to 60": [16.6, 0.173, 24.5, 0.47, 10.5], "60 to 80": [16.3, 0.124, 17.1, 0.44, 11.1], "80 to 100": [10.1, 0.073, 6.2, 0.29, 9.8], "100 to 120": [6.4, 0.041, 2.2, 0.15, 10.3], "120 to 140": [7.8, 0.035, 2.2, 0.17, 15.3], "140 to 160": [9.1, 0.031, 2.3, 0.16, 16.0], "160 to 180": [6.8, 0.016, 0.9, 0.1, 6.7], "180 to 200": [2.6, 0.004, 0.1, 0.04, 4.1], "200 to 220": [3.6, 0.004, 0.1, 0.04, 4.6], "220 to 240": [2.9, 0.003, 0.1, 0.03, 4.8], "240 to 260": [0.2, 0.0, 0.0, 0.04, 0.0], "260 to 280": [0.1, 0.0, 0.0, 0.02, 0.0]}}, "run_times": ["r²SCAN+rVV10 relaxation, perturbation theory and Allen–Feldman sums in our DFT code, 5 runs (100 atoms): 3,123 to 4,005 s each on 16 vCPUs (AMD EPYC).", "r²SCAN+rVV10 relaxation, perturbation theory with a field and Allen–Feldman sums in our DFT code (100 atoms): 3,279 s on 16 vCPUs (AMD EPYC)."]}